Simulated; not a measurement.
{"formula": "Mg2Cd3Se5", "space_group": "I-4m2", "property": "point defect", "of": {"defect": "Cd on Se's site", "site": ["Se", "2c", 0, 0.5, 0.25]}, "method": {"name": "HSE06 supercell at one k-point, with the atoms held where r²SCAN+rVV10 left them after a search in PBEsol, and corrected for its size", "program": "VASP 6.6.1, with our DFT code for the band gap and the permittivities, and pydefect 0.10.1 for the correction"}, "notes": ["Charges from +2 to −4 were calculated, in a supercell of 50 atoms whose images lie 9.6 Å apart. There, at one mean-value k-point, away from Γ, VASP relaxed 24 defect structures with PBEsol, and then, with r²SCAN+rVV10, the best at each charge that the defect held. A relaxation stops, often at its first step in the second functional, once it is predicted to gain under 4 meV more in the first or 8 meV in the second, and that gain is counted. One that runs out of steps may have up to 50 meV left. The size correction (after Kumagai and Oba) uses a static permittivity of 8.2 to 8.4 by axis. Of three sites it is on the one that is lowest at a charge of −4, by 0.38 and 0.70 eV in PBEsol. Its other charges were started only there, and on another site its levels may differ.", "Only the nearest neighbours are listed, so longer bonds may be left out.", "The remaining notes are on the crystal's structure and ground state.", "The gap in r²SCAN+rVV10 is typically 20 to 30% too narrow, by our tests."], "caution": "Some of these results are doubtful; see the notes after them.", "values": {"host_band_gap_eV": 2.25, "stable_charges": [2, 1, 0], "transition_levels": [{"charges": "+2/+1", "above_valence_band_eV": 1.61, "below_conduction_band_eV": 0.65}, {"charges": "+1/0", "above_valence_band_eV": 1.75, "below_conduction_band_eV": 0.5}]}, "structure": {"cell": {"a": 4.272, "c": 30.034}, "sites": [["Mg", "4e", 0, 0, 0.4008], ["Cd", "2a", 0, 0, 0], ["Cd", "4e", 0, 0, 0.1984], ["Se", "2c", 0, 0.5, 0.25], ["Se", "4f", 0, 0.5, 0.0518], ["Se", "4f", 0, 0.5, 0.6466]], "relaxed_in": "r²SCAN+rVV10", "starting_structure": "a calculated one, made by putting other elements into a structure from the Materials Project or the Crystallography Open Database and relaxing it with the learned potential PET-OMat"}, "ground_state": {"method": "r²SCAN+rVV10", "program": "our DFT code", "energy_above_hull_meV_per_atom": 12, "magnetic_order": "none"}, "notes_on_the_results": {"notes": ["VASP then ran HSE06 on four of the defect's structures and on the perfect cell, with the atoms held. Those are the states that were stable in r²SCAN or might become so, and the hybrid hasn't tested any other charge. The valence-band top is the perfect cell's highest level, moved by r²SCAN's step from its k-point to the true top, and the gap of 2.3 eV is HSE06's by our DFT code.", "As the Fermi level rises through the gap, the defect's charge goes from +2 to +1, then 0. (+2/+1) lies 1.61 eV above the valence-band top and 0.65 eV below the conduction-band bottom. (+1/0) lies 1.75 eV above the valence-band top and 0.50 eV below the conduction-band bottom. No negative state was found to be stable in the gap (though the crossing (0/−1) lies only 0.20 eV inside the conduction band).", "Counting from the valence-band top, the study from r²SCAN+rVV10's energies, in the same gap, has (+2/+1) at 1.43 eV; (+1/0) at 1.54 eV.", "At a charge of 0, it has 4 Cd at 2.79 to 2.84 Å, where Se had 4 Cd at 2.64 Å, and lies 0.5 Å off the site, and 2 Cd atoms have moved 0.8 to 0.9 Å off their sites. At a charge of +1, with one unpaired electron and 66% of the atoms' spin on three Cd and one Se, it has 4 Cd at 2.80 to 3.08 Å, where Se had 4 Cd at 2.64 Å. At a charge of +2, it has 4 Cd at 3.09 to 3.12 Å, where Se had 4 Cd at 2.64 Å.", "The charge +1 is stable by only 0.07 eV, which is within this method's error, so it may not be stable at all."], "on_the_method": {"known_error": "This sort of defect wasn't checked systematically, but donors' levels deeper than 0.1 eV were 0.3 eV from measured ones on average, and anion vacancies' 0.5 eV."}}, "run_times": {"this_property": ["Our DFT code, r²SCAN single point, 2 runs (10 atoms): 13 s (49 k-points) and 19 s (144 k-points) on 4 vCPUs (AMD EPYC).", "Our DFT code, r²SCAN single point with band energies, 2 runs (10 atoms, 49 k-points): 12 s (bands at 3 k-points) and 20 s (bands at 33 k-points) on 4 vCPUs (AMD EPYC).", "Our DFT code, HSE06 single point (10 atoms, 49 k-points): 53 s on 16 vCPUs (AMD EPYC).", "Our DFT code, r²SCAN single point with band energies (10 atoms, 81 k-points, bands at 4 k-points): 10 s on 4 vCPUs (Intel Xeon 6975P-C).", "Our DFT code, r²SCAN DFPT Γ-point phonons, permittivity and Born charges with their ground state (10 atoms, 81 k-points, further k-points of its own for the field's response): 3.2 min on 4 vCPUs (Intel Xeon 6975P-C).", "pydefect, finite-size charge corrections, 30 runs: 2 to 4 s each on 4 vCPUs (AMD EPYC), summing to 68 s.", "Its runs, timed or not, include those on the perfect crystal, and the semilocal search for the defect's structures."]}}